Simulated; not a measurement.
{"formula": "NaOsO3", "space_group": "Pnma", "property": "lattice thermal conductivity", "of": {"temperature_K": 600}, "method": {"name": "the phonons' Boltzmann equation with three-phonon, four-phonon and isotope scattering but none by spins, and wave-like tunnelling between branches, on forces from r²SCAN", "program": "The DFT code, phono3py 4.13 and FourPhonon 1.3, with our own scripts for the force constants", "known_error": "In our test of r²SCAN near 300 K on 7 crystals with such strongly damped phonons, it was typically a factor of 1.4 from the measured value, and mostly too low. None of those was a metal or a magnet, or held hydrogen."}, "notes": ["The crystal is taken as perfectly ordered, and any mixing of its elements on one kind of site, as in a solid solution, would usually lower the conductivity, and greatly if their masses differ widely.", "The conductivity is a mean over directions, for the perfect lattice as it is at 0 K, whether or not that survives to this temperature.", "The force constants were fitted to the forces in 70 randomly displaced supercells, with Born charges found by perturbation theory with PBEsol+U, on the crystal as relaxed in that, with a U of 2.5 eV on Os.", "The forces are those of the antiferromagnetic state that was calculated, at 0 K. Heat that the spins carry is left out, and so is their scattering of phonons. That scattering would lower the lattice's part, above all where the spins are disordered. In our test at 300 K, MnF₂, MnO and MnTe, and NiO and Fe₂O₃ with a U, came out at 0.7 to 1.4 times their measured conductivities, but Cr₂O₃ at 3.4 times.", "The strongest bonds set the cubic forces' share, which says little of a loosely held atom.", "The carriers' medians are weighted by the heat that each mode carries, and that of the free path needn't be the product of the other two. These medians follow whichever modes still carry the heat, so more scattering can raise them.", "Branches are counted from the lowest at each wavevector.", "The phonons' mesh has 315 wavevectors, and a listed mode's share of the heat is that of all its equivalent wavevectors together. The modes nearest Γ also stand for the longer waves that the mesh misses, so their shares, and those of the lowest frequencies, depend on the mesh.", "Tunnelling between branches is in the conductivity, and is left out of the shares of the heat and of the medians.", "An element's sites are numbered in the order in which the structure lists them.", "The heat capacity and the diffusivity too are the vibrations' alone.", "Wavevectors q are in the reciprocal axes of the conventional cell.", "The values leave out spin–orbit coupling.", "The remaining notes are on the crystal's structure and ground state.", "A real form can lie above another if it is made at high pressure or temperature. DFT can also misrank two forms, as r²SCAN puts rutile above anatase, and hcp Co above bcc.", "With spin–orbit coupling a gap in r²SCAN is usually too narrow, so it needn't be nearer the real one than the gap without.", "The magnetic orders were compared without spin–orbit coupling, which is strong on Os, and can change which is lowest.", "r²SCAN can choose the wrong magnetic order, or give one to a crystal that really has none."], "caution": "Some of these results are doubtful; see the notes after them.", "structure": {"cell": {"a": 5.376, "b": 7.562, "c": 5.314}, "sites": [["Na", "4c", 0.0387, 0.25, 0.491], ["Os", "4a", 0, 0, 0], ["O", "4c", 0.4869, 0.25, 0.5813], ["O", "8d", 0.2087, 0.5413, 0.7071]], "relaxed_in": "r²SCAN", "starting_structure": "a calculated one from the Materials Project"}, "values": {"conductivity_W_per_m_K": 4.7, "conductivity_by_axis_W_per_m_K": {"a": 4.7, "b": 4.6, "c": 4.8}, "isotopically_pure_conductivity_W_per_m_K": 4.7, "conductivity_in_100_nm_grains_W_per_m_K": 4.0, "conductivity_by_axis_within_one_100_nm_grain_W_per_m_K": {"a": 4.0, "b": 3.9, "c": 4.0}, "frequency_below_which_heat_is_carried_in_100_nm_grains_cm-1": {"50%": 94, "90%": 303}, "percent_of_heat_by_the_lowest_three_branches_in_100_nm_grains": 61, "lattice_thermal_diffusivity_mm2_per_s": 1.3, "isochoric_heat_capacity_MJ_per_m3_K": 3.57, "heat_carriers": {"median_free_path_nm": 11, "median_speed_km_per_s": 3.0, "median_lifetime_ps": 3.5, "percent_of_heat_capacity_that_carries_half_the_heat": 1.6}, "frequency_below_which_heat_is_carried_cm-1": {"50%": 85, "90%": 263}, "percent_of_heat_by_frequency_cm-1": {"0 to 100": 61, "100 to 200": 25, "200 to 300": 6, "300 to 400": 2, "400 to 500": 0, "500 to 600": 0, "600 to 700": 4, "over 700": 1}, "percent_of_heat_by_branch": {"1": 29, "2": 20, "3": 18, "4": 5, "5": 5, "6": 3, "7 to 60": 20}, "modes_that_carry_the_most_heat": [{"branch": 1, "at": "q = (1/7, 0, 1/9)", "equivalent_wavevectors": 4, "frequency_cm-1": 33, "speed_km_per_s": 3.2, "lifetime_ps": 26, "percent_of_heat": 2.6}, {"branch": 3, "at": "q = (0, 0, 1/9)", "equivalent_wavevectors": 2, "frequency_cm-1": 41, "speed_km_per_s": 5.7, "lifetime_ps": 16, "percent_of_heat": 2.2}, {"branch": 1, "at": "q = (0, 1/5, 0)", "equivalent_wavevectors": 2, "frequency_cm-1": 26, "speed_km_per_s": 3.0, "lifetime_ps": 40, "percent_of_heat": 2.2}, {"branch": 1, "at": "q = (1/7, 1/5, 1/9)", "equivalent_wavevectors": 8, "frequency_cm-1": 43, "speed_km_per_s": 3.0, "lifetime_ps": 13, "percent_of_heat": 2.1}, {"branch": 1, "at": "q = (0, 0, 1/9)", "equivalent_wavevectors": 2, "frequency_cm-1": 21, "speed_km_per_s": 3.0, "lifetime_ps": 48, "percent_of_heat": 1.9}, {"branch": 3, "at": "q = (0, 1/5, 1/9)", "equivalent_wavevectors": 4, "frequency_cm-1": 66, "speed_km_per_s": 5.7, "lifetime_ps": 5.4, "percent_of_heat": 1.7}, {"branch": 3, "at": "q = (1/7, 0, 0)", "equivalent_wavevectors": 2, "frequency_cm-1": 53, "speed_km_per_s": 5.8, "lifetime_ps": 7.6, "percent_of_heat": 1.6}, {"branch": 3, "at": "q = (1/7, 1/5, 1/9)", "equivalent_wavevectors": 8, "frequency_cm-1": 85, "speed_km_per_s": 5.3, "lifetime_ps": 3.0, "percent_of_heat": 1.5}], "heat_capacity_weighted_anharmonic_linewidth_percent_of_frequency": 4.1, "cubic_forces_at_classical_thermal_displacements_percent_of_harmonic": 25, "four_phonon_percent_of_heat_carrying_phonons_scattering": 12, "tunnelling_percent_of_conductivity": 15}, "ground_state": {"method": "r²SCAN", "program": "dft", "energy_above_hull_meV_per_atom": 7, "magnetic_order": "antiferromagnetic"}, "notes_on_the_results": {"notes": ["The conductivity would be 13% higher without four-phonon scattering, and unchanged in the relaxation-time approximation.", "Our own correction for the longest sound waves, which phono3py's mesh samples poorly, gives 10% of the conductivity.", "The grains' walls are taken to scatter every phonon. The conductivity in grains includes 0.69 W/(m K) of tunnelling, which was calculated again with the walls' scattering added to the modes' widths. The values by axis within one grain include tunnelling.", "Tunnelling isn't calculated again for the mean values without four-phonon scattering and with one isotope of each element, but is held at 0.69 W/(m K).", "By the fitted force constants, the lowest optical mode at Γ is 96 cm⁻¹, moving the atoms mostly along c, with 81% of its kinetic energy on Os and 15% on O (15% on O2); and the lowest mode of the waves that double the cell, at q = (0, 1/2, 0), is 63 cm⁻¹, moving the atoms mostly along c, with 75% of its kinetic energy on Os and 18% on O (13% on O2). A mode can be low because its atoms are heavy, so these shares needn't show which atom is held most loosely.", "At 600 K its phonons are strongly damped. Heat then also shifts their frequencies, which is left out, and can change the value by a third or more.", "A separate calculation of its harmonic spectrum, by frozen waves, found no imaginary mode at its own wavevectors.", "The remaining notes are on the crystal's structure and ground state.", "The crystal lies 7 meV per atom above another structure of this formula, one from our own calculations in space group P2_1/m.", "Without a U, the gap in r²SCAN of a compound with moments on an open d shell can be several times too narrow."]}, "run_times": {"this_property": ["Drawing of randomly displaced supercells: 2 s on 4 vCPUs (AMD EPYC).", "r²SCAN single point, 74 runs (spin-polarised): from 16 s (60 atoms, 9 k-points) to 72 s (100 atoms, 18 k-points) on 16 vCPUs (AMD EPYC), summing to 40 min.", "PBEsol+U single point (20 atoms, 54 k-points, spin-polarised): 16 s on 4 vCPUs (AMD EPYC).", "PBEsol+U single point, 2 runs (20 atoms, spin-polarised): 15 s (200 k-points) and 16 s (192 k-points) on 16 vCPUs (AMD EPYC).", "PBEsol+U relaxation (20 atoms, 96 k-points, spin-polarised, 5 steps): 15 s on 16 vCPUs (AMD EPYC).", "PBEsol+U single point with band energies, 3 runs (20 atoms, 200 k-points, spin-polarised): from 20 s (bands at 69 k-points) to 23 s (bands at 181 k-points) on 16 vCPUs (AMD EPYC), summing to 65 s.", "PBEsol+U DFPT permittivity and Born charges with their ground state (20 atoms, 200 k-points, further k-points of its own for the field's response, spin-polarised): 2.5 min on 16 vCPUs (AMD EPYC).", "phono3py and FourPhonon, phonon Boltzmann transport with three-phonon scattering and randomly sampled four-phonon processes, after a fit of force constants to given forces (20 atoms, 315 three-phonon q-points): 6.3 min on 16 vCPUs (AMD EPYC).", "Together these used 13 vCPU-hours."]}}